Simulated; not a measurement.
{"formula": "Sc4PdZn2In", "space_group": "R-3m", "property": "electric field gradients and quadrupole couplings", "method": {"name": "r²SCAN", "program": "our DFT code", "known_error": "In our tests on 74 crystals, 83 quadrupole couplings of various elements lay typically 10% from the measured ones, and within 25% four times in five, though small ones can be far off."}, "notes": ["The gradients are for atoms at rest. Vzz is the tensor's principal value of largest size. A coupling is the size of eQVzz/h, for the isotope's tabulated quadrupole moment Q (Stone, IAEA, INDC(NDS)-0833, 2021). A site's number counts its element's sites in the structure's order.", "Spin–orbit coupling is left out, which can move the gradients at and beside In. In our tests it moved some heavy elements' by next to nothing, and Bi's in Bi₂Se₃ by over half.", "The gradient at Pd is what is left of large parts that cancel. In our repeats of gradients over 0.3 × 10²¹ V/m² that passed our other checks, our DFT code's and VASP's sizes differed by over a quarter at 3 of 36 sites of Pd and 12 of 55 of Pt."], "caution": "Some of these results are doubtful; see the notes after them.", "structure": {"cell": {"a": 4.79, "c": 23.322}, "sites": [["Sc", "6c", 0, 0, 0.1182], ["Sc", "6c", 0, 0, 0.37], ["Pd", "3a", 0, 0, 0], ["Zn", "6c", 0, 0, 0.247], ["In", "3b", 0, 0, 0.5]], "relaxed_in": "r²SCAN", "starting_structure": "a calculated one from the Alexandria database"}, "values": {"sites": {"Sc1": {"Vzz_1e21_V_per_m2": -0.79, "asymmetry": 0.0, "isotope": "45Sc", "quadrupole_coupling_size_MHz": 4.18, "highest_NQR_line_MHz": 0.896}, "Sc2": {"Vzz_1e21_V_per_m2": 1.07, "asymmetry": 0.0, "isotope": "45Sc", "quadrupole_coupling_size_MHz": 5.69, "highest_NQR_line_MHz": 1.22}, "Pd": {"Vzz_1e21_V_per_m2": 4.79, "asymmetry": 0.0, "isotope": "105Pd", "quadrupole_coupling_size_MHz": 76.4, "highest_NQR_line_MHz": 22.9}, "Zn": {"Vzz_1e21_V_per_m2": 0.58, "asymmetry": 0.0, "isotope": "67Zn", "quadrupole_coupling_size_MHz": 1.71, "highest_NQR_line_MHz": 0.513}, "In": {"Vzz_1e21_V_per_m2": -3.05, "asymmetry": 0.0, "Vzz_axis": "along c (towards a neighbouring Sc)", "isotope": "115In", "quadrupole_coupling_size_MHz": 56.9, "highest_NQR_line_MHz": 9.48}}}, "ground_state": {"method": "r²SCAN", "program": "our DFT code", "energy_above_hull_meV_per_atom": 26, "magnetic_order": "none"}, "notes_on_the_results": {"notes": ["By Löwdin's projections, In's p orbital along the axis of Vzz holds 1.08 electrons, and the two across it 1.06 each on average. These counts move charge from anions to cations, so they compare only between sites with like neighbours, and to about 0.03 electron. In our tests an imbalance of under 0.2 electron followed the gradient poorly.", "At Sc1, Sc2, Pd and Zn, a coarser mesh of k-points may change the gradient by up to a quarter, or by 0.04 × 10²¹ V/m² where it is small."]}, "run_times": {"this_property": ["Our DFT code, r²SCAN single point with electric field gradients, 2 runs (8 atoms): 10 s (1,323 k-points) and 16 s (2,916 k-points) on 16 vCPUs (AMD EPYC).", "Our DFT code, r²SCAN single point (8 atoms, 784 k-points): 27 s on 4 vCPUs (AMD EPYC).", "Together these used 8.7 vCPU-minutes."]}}